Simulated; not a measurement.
{"formula": "Ca4V2O9", "space_group": "P-3c1", "property": "surface energy and band edges", "of": {"face": "(1 0 -1 0)", "termination": "2 Ca, with O at 0.12 Å beneath it as cut"}, "method": {"name": "r²SCAN on a slab, with HSE06 for the band edges that are marked so", "program": "dft", "known_error": "In our tests on ten faces, ionisation energies were on average 0.4 eV off in HSE06 and 0.8 in r²SCAN, and up to 1.1 and 1.7 too low (MgO), and seven faces' affinities 0.3 and 0.4 eV off on average, and up to 0.9 and 1.2; the surface energy is untested."}, "notes": ["The cut breaks 20.4 Ca–O (2.21 to 2.51 Å) bonds per nm², for the two new faces together.", "The slab is bare and stoichiometric. A learned potential (PET-OMat) chose its cut and starting positions, from which r²SCAN relaxed it, with its middle held. A reconstruction may have been missed.", "The remaining notes are on the crystal's structure and ground state.", "In our tests on thirteen oxides of pentavalent V, the gap in r²SCAN was from 13% narrower than the measured one to 30% wider, and more often wider."], "caution": "Some of these results are doubtful; see the notes after them.", "values": {"surface_energy_J_per_m2": 0.81, "ionisation_energy_eV": 3.63, "electron_affinity_eV": 1.27, "ionisation_energy_hse06_eV": 4.4, "electron_affinity_hse06_eV": 0.75, "gap_at_face_eV": 2.36, "tensile_surface_stress_averaged_over_directions_N_per_m": -1.0, "outer_atoms_move_out_from_slab_middle_A": {"Ca": {"least": -0.51, "greatest": -0.07}}}, "structure": {"cell": {"a": 5.496, "c": 14.283}, "sites": [["Ca", "4d", "1/3", "2/3", 0.0305], ["Ca", "4d", "1/3", "2/3", 0.3034], ["V", "4c", 0, 0, 0.1477], ["O", "6f", 0.2563, 0, 0.25], ["O", "12g", 0.0434, 0.3079, 0.9093]], "relaxed_in": "r²SCAN", "starting_structure": "a guess, made by putting other elements into a known structure and scaling its cell", "slab": {"atoms": 150, "thickness_A": 23.8, "surface_cell": {"a": 5.5, "b": 14.28, "gamma": 90.0}}}, "ground_state": {"method": "r²SCAN", "program": "dft", "energy_above_hull_meV_per_atom": 125, "magnetic_order": "none"}, "notes_on_the_results": {"notes": ["Relaxing moves Ca atoms by up to 1.1 Å, so the values are of a face that has rearranged, and may no longer end as it was cut.", "The surface energy isn't converged with thickness: a thinner slab gives 0.92 J/m².", "Another cut of this face, which the learned potential puts about as low or lower, wasn't calculated to the end or failed a check."]}, "run_times": {"this_property": ["The learned potential PET-OMat, first guess at the structure, which DFT may not use (30 atoms): 8 s on 4 vCPUs (AMD EPYC).", "The learned potential PET-OMat, screening and relaxations of candidate slabs, 4 runs: from 3.0 min (at most 128 atoms, 1 face) to 11 min (at most 200 atoms, 3 faces) on 16 vCPUs, summing to 28 min.", "r²SCAN relaxation in a fixed cell, 7 runs (cell with vacuum): from 9 s (30 atoms, 9 k-points, 7 steps) to 1.8 min (150 atoms, 3 k-points, 12 steps) on 16 vCPUs, summing to 6.2 min.", "r²SCAN single point, 5 runs (30 atoms): from 13 s (32 k-points) to 35 s (56 k-points) on 4 vCPUs (AMD EPYC), summing to 1.8 min.", "r²SCAN single point, 7 runs (cell with vacuum): from 9 s (60 atoms, 16 k-points) to 2.0 min (150 atoms, 8 k-points) on 16 vCPUs (AMD EPYC), summing to 6.0 min.", "r²SCAN single point with band energies, 3 runs (cell with vacuum): from 21 s (60 atoms, 16 k-points, bands at 14 k-points) to 3.8 min (150 atoms, 8 k-points, bands at 22 k-points) on 16 vCPUs (AMD EPYC), summing to 7.2 min.", "r²SCAN single point with band energies (30 atoms, 36 k-points, bands at 1 k-point): 10 s on 4 vCPUs (AMD EPYC).", "HSE06 single point with band energies (30 atoms, 36 k-points, bands at 1 k-point): 36 s on 16 vCPUs (AMD EPYC).", "HSE06 single point, 2 runs (cell with vacuum): 19 s (30 atoms, 9 k-points) and 86 s (90 atoms, 3 k-points) on 16 vCPUs (AMD EPYC).", "Together these used 13 vCPU-hours.", "These runs were for 4 cuts of its faces together."]}}